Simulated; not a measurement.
{"formula": "Cs2InTiCl6", "space_group": "Immm", "property": "effective masses", "method": {"name": "r²SCAN+U+rVV10 without spin–orbit coupling or phonons, as the bare bands' conductivity masses, averaged over each edge's carriers at 300 K", "program": "The DFT code and BoltzTraP2 26.3.1"}, "notes": ["A carrier's mass is the harmonic mean over directions.", "The distance to the next band is the least at one k-point, among the states within 0.1 eV of the edge.", "Spin–orbit coupling on its heavy atoms can change the masses markedly.", "The moments are held in their order, which a real crystal may have lost at 300 K. Another order, even of nearly the same energy, can halve or double a heavy mass.", "Values are capped at 50 mₑ. A heavier mass is only rough, and the interpolation's noise can make it far too light.", "These masses can depend strongly on the U, and with the same U two codes differed by a quarter in one of our tests. Real carriers in such a crystal may hop as small polarons, which are left out.", "The remaining notes are on the crystal's structure and ground state.", "In our tests on five chlorides and bromides, the gap in r²SCAN with a U was up to 1.5 eV too narrow.", "r²SCAN+U+rVV10 can choose the wrong magnetic order, or give one to a crystal that really has none.", "A U can give moments to a compound with one d electron that really has none, as it does the metal SrVO₃, and VO₂, whose ions really pair.", "With a U, an order of the d orbitals can distort a crystal far more than it really does."], "caution": "Some of these results are doubtful; see the notes after them.", "structure": {"cell": {"a": 7.579, "b": 7.636, "c": 10.8}, "sites": [["Cs", "4i", 0, 0, 0.2507], ["In", "2b", 0, 0.5, 0.5], ["Ti", "2d", 0.5, 0, 0.5], ["Cl", "4j", 0.5, 0, 0.273], ["Cl", "8n", 0.2245, 0.2733, 0]], "relaxed_in": "r²SCAN+U+rVV10 (U = 1.4 eV on Ti)", "starting_structure": "a calculated one from the Alexandria database"}, "values": {"electron_mass_mₑ": 7.6, "electron_masses_by_direction_mₑ": {"along a": 2.8, "along b": "over 50", "along c": "over 50"}, "electron_density_of_states_mass_mₑ": 7.4, "effective_density_of_conduction_states_at_300_K_per_cm3": 5.1e+20, "distance_to_the_next_conduction_band_of_its_spin_eV": 0.04, "hole_mass_mₑ": 1.7, "hole_masses_by_direction_mₑ": {"along b": 1.6, "along a": 1.7, "along c": 1.8}, "hole_density_of_states_mass_mₑ": 2.1, "effective_density_of_valence_states_at_300_K_per_cm3": 7.8e+19, "distance_to_the_next_valence_band_of_its_spin_eV": 0.0}, "ground_state": {"method": "r²SCAN+U+rVV10", "program": "dft", "energy_above_hull_meV_per_atom": 35, "magnetic_order": "antiferromagnetic"}, "notes_on_the_results": {"notes": ["Electrons: 2.76 mₑ along a, 55 along b and 76 along c, with a harmonic mean of 7.62. Their density-of-states mass, with all bands and valleys, is 7.44 mₑ. At the edge's own wavevector, the next band of its spin lies 0.10 eV higher. Among the states within 0.1 eV of the edge, that vertical distance falls to about 0.04 eV.", "The magnetic cell is twice as large as the crystal's primitive cell. That folds the bands, so the next band can be the same one, brought from another wavevector.", "The remaining notes are on the crystal's structure and ground state.", "The crystal's structure is within 0.1 Å of space group Fm-3m.", "The crystal's relaxation began in space group Fm-3m with 10 atoms in the primitive cell, and didn't keep that symmetry.", "The spins lie 7.6 Å or more apart and hardly couple, so they would be paramagnetic at all but the lowest temperatures."], "on_the_method": {"known_error": "We have no test on magnets or on bands as narrow as its electrons', whose masses depend strongly on the functional and the U, and whose real carriers often hop as small polarons."}}, "run_times": {"this_property": ["r²SCAN+U+rVV10 single point with band energies, 5 runs (20 atoms, 64 k-points, spin-polarised): from 21 s (bands at 32 k-points) to 3.4 min (bands at 264 k-points) on 16 vCPUs, summing to 13 min.", "BoltzTraP2, band interpolation and Boltzmann transport (20 atoms, 10 bands, 483 irreducible k-points): 4 s on 4 vCPUs (AMD EPYC).", "Together these used 3.4 vCPU-hours."]}}